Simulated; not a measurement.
{"formula": "CaMg2Ni9", "space_group": "R-3m", "property": "surface energy and work function", "of": {"face": "(0 0 0 1)", "terminations": ["Ni, with Mg at 0.54 Å beneath it as cut", "Mg, with 3 Ni at 1.38 Å beneath it as cut"]}, "method": {"name": "r²SCAN on a slab", "program": "dft", "known_error": "In our r²SCAN tests on four faces of Fe and Ni, work functions were 0.25 to 1.0 eV too low, and Fe's mean surface energy matched measurement; other magnets' are untested."}, "notes": ["The slab was started in the crystal's magnetic order, and no other was tried at the face.", "The surface stress is rough: in our test on one face of a metal, it went from 0.8 to 1.9 N/m with the mesh and the thickness.", "The moments are sizes, for each element's outermost atoms, however deep those lie. Each is within a sphere whose radius is about 0.4 of its atom's shortest bond, so a change in that bond at the face changes the value by that alone.", "The cut breaks 44.7 Mg–Ni (2.83 to 2.84 Å), 14.9 Mg–Mg (2.99 Å) and 14.9 Ni–Ni (2.38 Å) bonds per nm², for the two new faces together.", "The slab's two sides differ, so its energy and stress are their means, and any pair of numbers is in the order of the terminations.", "The slab is bare and stoichiometric. A learned potential (PET-OMat) chose its cut and starting positions, from which r²SCAN relaxed it, with its middle held. A reconstruction may have been missed, and no other thickness was tried.", "The remaining notes are on the crystal's structure and ground state.", "r²SCAN can give a metal moments that are too large, or that the real one lacks, and can choose the wrong order."], "structure": {"cell": {"a": 4.821, "c": 23.338}, "sites": [["Ca", "3a", 0, 0, 0], ["Mg", "6c", 0, 0, 0.1434], ["Ni", "3b", 0, 0, 0.5], ["Ni", "6c", 0, 0, 0.3336], ["Ni", "18h", 0.1654, 0.8346, 0.2491]], "relaxed_in": "r²SCAN", "starting_structure": "a calculated one from the Materials Project", "slab": {"atoms": 24, "thickness_A": 15.6, "surface_cell": {"a": 4.82, "b": 4.82, "gamma": 120.0}}}, "values": {"mean_surface_energy_J_per_m2": 1.88, "work_function_eV": [3.65, 3.35], "mean_tensile_surface_stress_averaged_over_directions_N_per_m": 1.2, "outer_atoms_move_out_from_slab_middle_A": [{"Ni": -0.09}, {"Mg": -0.23}], "moment_within_spheres_of_topmost_atoms_μB": [{"Ni": 0.61}, {"Ni": 0.61}], "their_moment_within_spheres_in_the_crystal_μB": [{"Ni": 0.39}, {"Ni": 0.5}]}, "ground_state": {"method": "r²SCAN", "program": "dft", "energy_above_hull_meV_per_atom": 0, "magnetic_order": "ferromagnetic"}, "notes_on_the_results": {"notes": ["Another cut of this face gives 1.88 J/m²."]}, "run_times": {"this_property": ["The learned potential PET-OMat, first guess at the structure, which DFT may not use (12 atoms): 10 s on 4 vCPUs (AMD EPYC).", "The learned potential PET-OMat, screening and relaxations of candidate slabs, 3 runs (at most 96 atoms): from 68 s (1 face) to 2.6 min (12 faces) on 16 vCPUs, summing to 5.3 min.", "r²SCAN relaxation in a fixed cell, 5 runs (spin-polarised, cell with vacuum): from 48 s (24 atoms, 64 k-points, 4 steps) to 5.0 min (72 atoms, 24 k-points, 4 steps) on 16 vCPUs (AMD EPYC), summing to 14 min.", "r²SCAN single point, 10 runs (spin-polarised): from 52 s (24 atoms, 144 k-points, cell with vacuum) to 8.5 min (72 atoms, 48 k-points, cell with vacuum) on 16 vCPUs (AMD EPYC), summing to 33 min.", "Together these used 14 vCPU-hours.", "These runs were for 5 cuts of its faces together."]}}